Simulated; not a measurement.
{"formula": "Y6Zn2Sn", "space_group": "Immm", "property": "relaxed structure and formation energy", "method": {"name": "r²SCAN", "program": "dft", "known_error": "On alloys and other crystals with few anions or none in our tests, it missed measured formation enthalpies by 0.05 eV per atom and volumes by 1.5% on average. Its competing phases and elements may have used any of our builds. Put on one zero, their energies agreed within 0.13 meV per atom in nine of ten, but about one magnetic run in fifty ended in another state."}, "notes": ["A learned potential took the relaxation's first steps, and DFT finished it. No distortion of lower symmetry was looked for, except any that an order of spins or orbitals brings, so the crystal may be unstable against one.", "The values with spin–orbit coupling rest on a further run, with no atom moved. All the others leave it out.", "The hull is built from a list of measured and predicted phases of these elements, in the same method. Most of those were relaxed by a learned potential and then loosely by DFT, which in a few left the potential's cell as it was.", "In our tests the cohesive energies of 22 transition metals missed by 0.4 eV per atom on average, and a compound carries its elements' errors in proportion.", "The states at the Fermi level are averaged over about 0.1 eV.", "A label such as Y1 counts that element's sites, in the structure's order.", "The formation energy is relative to hcp Y (ferromagnetic in r²SCAN, unlike the real metal; the moments lower that metal by about 40 meV per Y atom), hcp Zn and grey Sn.", "Our list of phases has no other structure of this formula, so none was compared.", "r²SCAN puts grey tin, the reference for Sn, about 0.1 eV per atom too far below white tin, the metal (against the real difference in Mehl et al., arXiv:2010.07168). So a metal's formation energy can be about 0.1 eV too high for each Sn atom, as our fit to measured intermetallics also finds, with a wide scatter. That changes its energy above the hull only where elemental Sn is a competing phase."], "values": {"formation_energy_eV_per_atom": -0.382, "energy_above_hull_meV_per_atom": 57, "cohesive_energy_eV_per_atom": 3.82, "band_gap_eV": 0.0, "states_at_fermi_level_per_eV_per_atom": 0.65, "unenhanced_sommerfeld_coefficient_mJ_per_K2_per_mol_of_atoms": 1.53, "density_g_per_cm3": 5.23, "volume_Å3_per_atom": 27.64, "magnetic_order": "none", "formation_energy_with_spin_orbit_eV_per_atom": -0.383, "band_gap_with_spin_orbit_eV": 0.0, "states_at_fermi_level_with_spin_orbit_per_eV_per_atom": 0.65, "dimensions_of_bonding": 3, "is_polar": false, "nearest_neighbours_Å": {"Zn–Zn": 2.51, "Y–Zn": 2.87, "Y–Sn": 3.15}, "neighbours": {"Y1": "3 Zn (1 at 2.87 and 2 at 3.03 Å), 1 Sn at 3.48 Å and 7 Y at 3.49 to 3.72 Å", "Y2": "2 Zn at 2.90 and 3.38 Å, 2 Sn at 3.15 and 3.53 Å and 8 Y at 3.49 to 3.72 Å", "Y3": "3 Zn (2 at 2.99 and 1 at 3.16 Å), 2 Sn at 3.28 and 3.63 Å and 7 Y (1 at 3.67, 2 at 3.68 and 4 at 3.72 Å)", "Zn1": "1 Zn at 2.85 Å, 8 Y (2 at 2.90, 4 at 3.03 and 2 at 3.16 Å) and 1 Sn at 3.45 Å", "Zn2": "1 Zn at 2.51 Å and 8 Y (2 at 2.87, 4 at 2.99 and 2 at 3.38 Å)", "Sn1": "8 Y (4 at 3.15 and 4 at 3.28 Å) and 2 Zn at 3.45 Å", "Sn2": "12 Y (4 at 3.48, 4 at 3.53 and 4 at 3.63 Å) [icosahedron]"}, "lowest_mixture_of_other_formulas": [{"formula": "Y2Zn", "space_group": "Pnma", "share_of_atoms": 0.667, "formation_energy_eV_per_atom": -0.273, "structure_is_from": "OQMD"}, {"formula": "Y5Sn3", "space_group": "P6_3/mcm", "share_of_atoms": 0.296, "formation_energy_eV_per_atom": -0.866, "structure_is_from": "the Materials Project"}, {"formula": "Y", "share_of_atoms": 0.037}], "energy_above_that_mixture_meV_per_atom": 57}, "structure": {"cell": {"a": 9.752, "b": 9.416, "c": 10.838}, "sites": [["Y", "8l", 0, 0.1943, 0.1804], ["Y", "8m", 0.3003, 0, 0.2284], ["Y", "8n", 0.3116, 0.2884, 0], ["Zn", "4e", 0.1463, 0, 0], ["Zn", "4i", 0, 0, 0.3844], ["Sn", "2b", 0, 0.5, 0.5], ["Sn", "2d", 0.5, 0, 0.5]], "relaxed_in": "r²SCAN", "before_relaxation": {"source": "a calculated one from the Alexandria database", "space_group": "Immm", "cell": {"a": 9.725, "b": 9.789, "c": 10.409}, "sites": [["Y", "8l", 0, 0.2075, 0.1828], ["Y", "8m", 0.2952, 0, 0.2368], ["Y", "8n", 0.3155, 0.2774, 0], ["Zn", "4e", 0.1375, 0, 0], ["Zn", "4i", 0, 0, 0.3773], ["Sn", "2b", 0, 0.5, 0.5], ["Sn", "2d", 0.5, 0, 0.5]]}}, "notes_on_the_results": {"notes": ["No lower state came from starting with parallel or opposed spins."]}, "run_times": {"relaxation_and_ground_state": ["The learned potential PET-MAD, first guess at the structure, which DFT may not use (18 atoms): 10 s on 4 vCPUs (AMD EPYC).", "r²SCAN single point, 2 runs (18 atoms): 31 s (96 k-points, light settings) and 98 s (3×3×3 k-mesh, spin-polarised) on 4 vCPUs (Intel Xeon).", "r²SCAN single point, 10 runs (18 atoms): from 12 s to 1.8 min (both of those: 96 k-points, spin-polarised, light settings) on 16 vCPUs, summing to 6.2 min.", "r²SCAN relaxation (18 atoms, 96 k-points, 9 steps): 17 s on 16 vCPUs (AMD EPYC).", "r²SCAN single point with band energies (18 atoms, 96 k-points, bands at 95 k-points): 37 s on 16 vCPUs (Intel Xeon).", "r²SCAN single point with density of states (18 atoms, 45 k-points, 360-point k-mesh for the density of states): 30 s on 16 vCPUs (Intel Xeon).", "r²SCAN+SOC single point with density of states (18 atoms, 45 k-points, 360-point k-mesh for the density of states): 31 s on 16 vCPUs (AMD EPYC).", "Together these used 2.3 vCPU-hours."]}}